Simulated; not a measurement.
{"formula": "YBiO3", "space_group": "Pnma", "property": "point defect", "of": {"defect": "O vacancy", "site": ["O", "8d", 0.1798, 0.567, 0.6638]}, "method": {"name": "DD-RSH-CAM supercell at one k-point, with the atoms held where r²SCAN left them after a search in PBEsol, and corrected for its size", "program": "VASP 6.6.1, with our DFT code for the band gap and the permittivities, and pydefect 0.10.1 for the correction", "known_error": "Seven anion vacancies' levels were 0.2 eV from measured ones on average."}, "notes": ["VASP then ran DD-RSH-CAM on seven of the defect's structures and on the perfect cell, with the atoms held. Those are the states that were stable in r²SCAN or might become so, and the hybrid hasn't tested any other charge. The valence-band top is the perfect cell's highest level, moved by r²SCAN's step from its k-point to the true top, and the gap of 4.5 eV is DD-RSH-CAM's by our DFT code. These values leave out spin–orbit coupling, which narrows the ground state's gap by 0.40 eV. DD-RSH-CAM's share of exact exchange falls from 100% at short range to 20% at long range, which is the inverse of the crystal's electronic permittivity, and is half way between at 0.4 Å.", "Only the nearest neighbours are listed, so longer bonds may be left out.", "In our tests on nine oxides of Zn, Cd or main-group metals, DD-RSH-CAM's gap was always wider than the measured one, by 0.7 eV on average. So this gap may be too wide, and levels may lie nearer one edge or both than is given.", "The remaining notes are on the crystal's structure and ground state.", "With spin–orbit coupling a gap in r²SCAN is usually too narrow, so it needn't be nearer the real one than the gap without."], "caution": "Some of these results are doubtful; see the notes after them.", "structure": {"cell": {"a": 6.233, "b": 8.395, "c": 5.755}, "sites": [["Y", "4a", 0, 0, 0], ["Bi", "4c", 0.0302, 0.25, 0.4875], ["O", "4c", 0.4486, 0.25, 0.6484], ["O", "8d", 0.1798, 0.567, 0.6638]], "relaxed_in": "r²SCAN", "starting_structure": "a calculated one from the Alexandria database"}, "values": {"host_band_gap_eV": 4.53, "stable_charges": [2, 0], "further_charges_may_be_stable": true, "transition_levels": [{"charges": "+2/0", "above_valence_band_eV": 2.53, "below_conduction_band_eV": 2.0}]}, "ground_state": {"method": "r²SCAN", "program": "our DFT code", "energy_above_hull_meV_per_atom": 53, "magnetic_order": "none"}, "notes_on_the_results": {"notes": ["Charges from +2 to −4 were calculated, in a supercell of 80 atoms whose images lie 11.5 Å apart. There, at one mean-value k-point, away from Γ, VASP relaxed 17 defect structures with PBEsol, and then, with r²SCAN, the best at each charge that the defect held. A relaxation stops, often at its first step in the second functional, once it is predicted to gain under 4 meV more in the first or 8 meV in the second, and that gain is counted. One that runs out of steps may have up to 50 meV left. The size correction (after Kumagai and Oba) uses a static permittivity of 22 to 39 by axis. Of two sites it is on the one that is lowest at a charge of +2, by 0.22 eV in PBEsol. Its other charges were started only there, and on another site its levels may differ.", "The study in r²SCAN has these doubts. A charge more negative than −2 would be unusual for this defect, and isn't counted. Whether a charge more negative than 0 is stable isn't known, since that turns on an energy that this method can't give. The hybrid ran only on its structures, so a level beside a charge of −4 isn't settled here either.", "As the Fermi level rises through the gap, the defect's charge seems to go from +2 to 0, then −4. (+2/0) lies 2.53 eV above the valence-band top and 2.00 eV below the conduction-band bottom. It takes more than one electron at once (negative U), and there the charge +1 lies 0.20 eV higher. (0/−4) isn't settled, and came out 2.82 eV above the valence-band top and 1.71 eV below the conduction-band bottom. It takes more than one electron at once (negative U), and there the charge −1 lies 0.77 eV higher, −2 lies 0.65 eV higher and −3 lies 0.60 eV higher.", "Counting from the valence-band top, the study from r²SCAN's energies, in HSE06's gap of 3.9 eV, has (+2/0) at 2.01 eV; (0/−4) at 2.54 eV. That puts (+2/0) 1.93 eV and (0/−4) 1.41 eV below HSE06's conduction-band bottom. Not all of that study's levels are settled.", "At a charge of +2, its nearest Bi (at first 2.20 Å away) moves about 0.45 Å outwards, and its 2 nearest Y (at first 2.28 to 2.31 Å away) move about 0.25 Å outwards. At a charge of 0, its nearest Bi (at first 2.20 Å away) moves about 0.35 Å inwards, and its 2 nearest Y (at first 2.28 to 2.31 Å away) move about 0.25 Å outwards. At a charge of −4, one Bi atom nearby moves 1.1 Å towards the site, and then has 1 O at 2.71 Å, 2 Y at 3.12 to 3.18 Å and 2 Bi at 3.19 to 3.24 Å, while one other Bi atom moves 0.6 Å towards the site.", "At a charge of +2, DD-RSH-CAM leaves a force of 0.8 eV/Å, net of any in the perfect cell, on an atom, so that state might gain up to some tenths of an eV by relaxing.", "At a charge of −4 the defect has more electrons than its kind usually holds. The extra electrons may be trapped on the host's atoms beside it, and no run shows whether they would be lower if trapped far away.", "Another form of this crystal is 2 meV per atom lower, so this one may be unstable to a distortion that this supercell can't hold.", "The remaining notes are on the crystal's structure and ground state.", "Without spin–orbit coupling, a wide gap in r²SCAN of an oxide of Bi is typically within about 10% of the measured edge of absorption."]}, "run_times": {"this_property": ["Our DFT code, r²SCAN DFPT permittivity and Born charges with their ground state (20 atoms, 36 k-points, further k-points of its own for the field's response): 27 s on 16 vCPUs (AMD EPYC).", "Our DFT code, RPA@r²SCAN dielectric matrix at one q-point with its ground state (20 atoms, 2 k-points, 1,256 empty bands, 150 eV screening cutoff): 26 s on 16 vCPUs (AMD EPYC).", "Our DFT code, DD-RSH-CAM single point (20 atoms, 24 k-points): 79 s on 16 vCPUs (Intel Xeon).", "Our DFT code, DD-RSH-CAM's screened stand-in single point with band energies (20 atoms, 24 k-points, bands at 3 k-points): 2.2 min on 16 vCPUs (Intel Xeon).", "Our DFT code, r²SCAN single point (20 atoms, 36 k-points): 16 s on 4 vCPUs (Intel Xeon).", "Our DFT code, HSE06 single point with band energies (20 atoms, 24 k-points, bands at 3 k-points): 76 s on 16 vCPUs (AMD EPYC).", "Our DFT code, r²SCAN single point with band energies (20 atoms, 64 k-points, bands at 4 k-points): 13 s on 4 vCPUs (AMD EPYC).", "Our DFT code, r²SCAN DFPT Γ-point phonons, permittivity and Born charges with their ground state (20 atoms, 36 k-points, further k-points of its own for the field's response): 62 s on 16 vCPUs (AMD EPYC).", "pydefect, finite-size charge corrections, 27 runs: 2 to 3 s each on 4 vCPUs (AMD EPYC), summing to 55 s.", "Its runs, timed or not, include those on the perfect crystal, and the semilocal search for the defect's structures."]}}